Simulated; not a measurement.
{"formula": "C8H11Cl2CuN2", "space_group": "P-1", "property": "band gap under pressure", "method": {"name": "r²SCAN+rVV10, from cells of slightly less and more volume with the shape and atoms relaxed, at 0 K", "program": "dft", "known_error": "In our tests of r²SCAN on nine mostly stiff crystals without moments, the gap's dE/d ln V was on average 1.0 eV from the measured one and its dE/dP 7 meV per GPa, though a soft crystal's error per GPa can be many times that."}, "notes": ["Its molecules, chains or layers are only weakly bound to one another, so the modulus, and any slope per GPa, is rough.", "The remaining notes are on the crystal's structure and ground state.", "r²SCAN binds monovalent Cu in halides too weakly against divalent Cu and the metal, by 0.3 to 0.5 eV for each Cu atom in our tests against measurement. So it makes the real CuCl, CuBr and CuI unstable, and halides with less Cu too stable.", "r²SCAN+rVV10 puts Cu's and Ag's filled d levels too high, so such a compound's gap is typically 0.6 to 1.1 eV too narrow, and can close."], "caution": "Some of these results are doubtful; see the notes after them.", "values": {"gap_slope_with_pressure_meV_per_GPa": -14.6, "gap_slope_with_log_volume_eV": 0.24, "least_direct_gap_slope_with_log_volume_eV": 0.15, "hydrostatic_bulk_modulus_GPa": 16.7}, "structure": {"cell": {"a": 6.634, "b": 8.425, "c": 9.322, "alpha": 78.57, "beta": 75, "gamma": 72.96}, "sites": [["N", "2i", 0.021, 0.205, 0.2477], ["N", "2i", 0.237, 0.0376, 0.0629], ["H", "2i", 0.0153, 0.8216, 0.2044], ["H", "2i", 0.0054, 0.4592, 0.1892], ["H", "2i", 0.1156, 0.5531, 0.3792], ["H", "2i", 0.1743, 0.6496, 0.5908], ["H", "2i", 0.2049, 0.3324, 0.0674], ["H", "2i", 0.2702, 0.1381, 0.5674], ["H", "2i", 0.2869, 0.1327, 0.9907], ["H", "2i", 0.2705, 0.9267, 0.0226], ["H", "2i", 0.3397, 0.4174, 0.4662], ["H", "2i", 0.3697, 0.8644, 0.4564], ["H", "2i", 0.4063, 0.2106, 0.2907], ["Cu", "2i", 0.4762, 0.4915, 0.1888], ["C", "2i", 0.0289, 0.065, 0.7443], ["C", "2i", 0.0798, 0.0605, 0.1852], ["C", "2i", 0.1305, 0.3416, 0.185], ["C", "2i", 0.1394, 0.7704, 0.628], ["C", "2i", 0.1887, 0.0402, 0.6182], ["C", "2i", 0.2465, 0.8894, 0.557], ["C", "2i", 0.2561, 0.4465, 0.3744], ["C", "2i", 0.2899, 0.3314, 0.2777], ["Cl", "2i", 0.2771, 0.6668, 0.9858], ["Cl", "2i", 0.3755, 0.3188, 0.7681]], "relaxed_in": "r²SCAN+rVV10", "starting_structure": "a measured one from the Crystallography Open Database"}, "ground_state": {"method": "r²SCAN+rVV10", "program": "dft", "energy_above_hull_meV_per_atom": 203, "band_gap_eV": 2.19, "magnetic_order": "none"}, "notes_on_the_results": {"notes": ["With 2% less and more volume (steps of 0.02 in ln V), and the shape and atoms relaxed, the pressure changes by +0.36 and −0.31 GPa, which is a bulk modulus of 16.7 GPa. Each 1% of volume changes a by 0.50%, b by 0.15% and c by 0.23%, and the angles too.", "The r²SCAN+rVV10 gap changes by −6 meV when squeezed and by +4 meV when stretched, so dE/d ln V is 0.24 eV and dE/dP is −14.6 meV per GPa.", "The least direct gap changes by −4 meV when squeezed and by +2 meV when stretched, so its dE/d ln V is 0.15 eV and its dE/dP is −8.9 meV per GPa.", "A slope of under 1 eV in the volume is within the method's error, so even its sign is unsure.", "The remaining notes are on the crystal's structure and ground state.", "Its volume ends 5% smaller than in the measured structure from which it began. The calculation leaves out thermal and zero-point expansion."]}, "run_times": {"this_property": ["r²SCAN+rVV10 relaxation in a fixed cell, 11 runs (48 atoms, 96 k-points): from 54 s (5 steps) to 2.9 min (7 steps) on 16 vCPUs (Intel Xeon), summing to 18 min.", "r²SCAN+rVV10 single point with band energies, 3 runs (48 atoms): from 15 s (18 k-points, bands at 50 k-points) to 35 s (24 k-points, bands at 78 k-points) on 16 vCPUs (Intel Xeon), summing to 79 s.", "Together these used 5.1 vCPU-hours."]}}